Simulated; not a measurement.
{"formula": "BaSr3Cu8(BO3)8", "space_group": "P222", "property": "electric field gradients and quadrupole couplings", "method": {"name": "r²SCAN+U (U = 3 eV on Cu)", "program": "dft", "known_error": "In our tests on 74 crystals, none a known magnet or with a U, 83 quadrupole couplings lay typically 10% from the measured ones, but small ones can be far off, and in four salts with nearly degenerate d orbitals Fe's Mössbauer splittings were mostly 1.6 to 3 times too large."}, "notes": ["The gradients are for atoms at rest. Vzz is the tensor's principal value of largest size. A coupling is the size of eQVzz/h, for the isotope's tabulated quadrupole moment Q (Stone, IAEA, INDC(NDS)-0833, 2021). A site's number counts its element's sites in the structure's order.", "The gradients are those of the magnetic state, whose order, uneven filling of the orbitals or slight distortion can give a site a gradient or an asymmetry that the structure's symmetry forbids. Where it makes a site's atoms differ, the largest is given. An NQR line leaves out the hyperfine field of that order, which would split it.", "The remaining notes are on the crystal's structure and ground state.", "In our tests on ten oxides and oxychlorides of divalent Cu, the gap in r²SCAN with a U missed measured ones by 0.4 eV on average, and was from 1.0 too narrow to 0.4 too wide.", "r²SCAN+U can choose the wrong magnetic order, or give one to a crystal that really has none."], "caution": "Some of these results are doubtful; see the notes after them.", "values": {"sites": {"Ba": {"Vzz_1e21_V_per_m2": -4.68, "asymmetry": 0.11, "isotope": "137Ba", "quadrupole_coupling_size_MHz": 26.7, "highest_NQR_line_MHz": 13.4}, "Sr1": {"Vzz_1e21_V_per_m2": 0.92, "asymmetry": 0.58, "isotope": "87Sr", "quadrupole_coupling_size_MHz": 6.79, "highest_NQR_line_MHz": 1.1}, "Sr2": {"Vzz_1e21_V_per_m2": -1.97, "asymmetry": 0.05, "isotope": "87Sr", "quadrupole_coupling_size_MHz": 14.5, "highest_NQR_line_MHz": 2.42}, "Sr3": {"Vzz_1e21_V_per_m2": -1.91, "asymmetry": 0.28, "isotope": "87Sr", "quadrupole_coupling_size_MHz": 14.1, "highest_NQR_line_MHz": 2.33}, "Cu1": {"Vzz_1e21_V_per_m2": -8.37, "asymmetry": 0.29, "Vzz_axis": "at 88° to its shortest bond (to O)", "isotope": "63Cu", "quadrupole_coupling_size_MHz": 44.5, "highest_NQR_line_MHz": 22.6}, "Cu2": {"Vzz_1e21_V_per_m2": -9.08, "asymmetry": 0.27, "Vzz_axis": "at 89° to its shortest bond (to O)", "isotope": "63Cu", "quadrupole_coupling_size_MHz": 48.3, "highest_NQR_line_MHz": 24.4}, "B1": {"Vzz_1e21_V_per_m2": 2.59, "asymmetry": 0.06, "isotope": "11B", "quadrupole_coupling_size_MHz": 2.55, "highest_NQR_line_MHz": 1.27}, "B2": {"Vzz_1e21_V_per_m2": 2.6, "asymmetry": 0.07, "isotope": "11B", "quadrupole_coupling_size_MHz": 2.55, "highest_NQR_line_MHz": 1.28}, "O1": {"Vzz_1e21_V_per_m2": 5.1, "asymmetry": 0.42, "isotope": "17O", "quadrupole_coupling_size_MHz": 3.16, "highest_NQR_line_MHz": 0.917}, "O2": {"Vzz_1e21_V_per_m2": 2.98, "asymmetry": 0.78, "isotope": "17O", "quadrupole_coupling_size_MHz": 1.84, "highest_NQR_line_MHz": 0.506}, "O3": {"Vzz_1e21_V_per_m2": 3.02, "asymmetry": 0.9, "isotope": "17O", "quadrupole_coupling_size_MHz": 1.87, "highest_NQR_line_MHz": 0.503}, "O4": {"Vzz_1e21_V_per_m2": 3.0, "asymmetry": 0.77, "isotope": "17O", "quadrupole_coupling_size_MHz": 1.86, "highest_NQR_line_MHz": 0.511}, "O5": {"Vzz_1e21_V_per_m2": 3.14, "asymmetry": 0.86, "isotope": "17O", "quadrupole_coupling_size_MHz": 1.94, "highest_NQR_line_MHz": 0.525}, "O6": {"Vzz_1e21_V_per_m2": 5.1, "asymmetry": 0.39, "isotope": "17O", "quadrupole_coupling_size_MHz": 3.15, "highest_NQR_line_MHz": 0.92}}}, "structure": {"cell": {"a": 6.836, "b": 8.991, "c": 9.018}, "sites": [["Ba", "1a", 0, 0, 0], ["Sr", "1b", 0.5, 0, 0], ["Sr", "1g", 0, 0.5, 0.5], ["Sr", "1h", 0.5, 0.5, 0.5], ["Cu", "4u", 0.2143, 0.3872, 0.885], ["Cu", "4u", 0.2985, 0.1152, 0.3865], ["B", "4u", 0.2434, 0.296, 0.2063], ["B", "4u", 0.2695, 0.2074, 0.7038], ["O", "4u", 0.1971, 0.399, 0.1002], ["O", "4u", 0.2429, 0.3557, 0.6706], ["O", "4u", 0.2566, 0.176, 0.853], ["O", "4u", 0.2599, 0.3294, 0.3551], ["O", "4u", 0.2696, 0.1474, 0.1746], ["O", "4u", 0.3111, 0.1012, 0.5999]], "relaxed_in": "r²SCAN+U (U = 3 eV on Cu)", "starting_structure": "a calculated one from the Materials Project"}, "ground_state": {"method": "r²SCAN+U", "program": "dft", "energy_above_hull_meV_per_atom": 24, "magnetic_order": "antiferromagnetic"}, "notes_on_the_results": {"notes": ["By Löwdin's projections, Cu1's d orbitals hold 9.30 electrons, and dxy + dx²−y² − (dxz + dyz)/2 − dz² is −0.60, with z along the axis of Vzz; Cu2's d orbitals hold 9.30 electrons, and dxy + dx²−y² − (dxz + dyz)/2 − dz² is −0.61, with z along the axis of Vzz. These counts move charge from anions to cations, so they compare only between sites with like neighbours, and to about 0.03 electron. A positive imbalance makes Vzz more positive, but uneven p orbitals, which aren't counted, often outweigh it.", "Where the asymmetry is near 1, Vzz's sign and axis say little.", "The remaining notes are on the crystal's structure and ground state.", "The electrons with a U may settle in several states, and this is the lowest that a search found in this cell."]}, "run_times": {"this_property": ["r²SCAN+U single point with electric field gradients (44 atoms, 80 k-points, spin-polarised): 4.5 min on 16 vCPUs (Intel Xeon).", "r²SCAN+U single point (44 atoms, 80 k-points, spin-polarised): 2.5 min on 16 vCPUs (AMD EPYC).", "Together these used 1.9 vCPU-hours."]}}